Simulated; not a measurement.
{"formula": "Li2In2SiS6", "space_group": "Cc", "property": "formation and cohesive energy", "units": {"formation energy": "eV per atom", "cohesive energy": "eV per atom"}, "notes": ["The measured volume is a single paper's, mostly at room temperature, and other papers' can differ from it by 1 or 2%.", "These energies are for 0 K, without zero-point motion, and without spin–orbit coupling unless their method names it.", "The starting structure is a measured one from the Crystallography Open Database, with 22 atoms in the primitive cell.", "A method without structure_from relaxed the crystal itself. Its time sums all of its runs on this crystal, with any search of magnetic orders. A method with structure_from starts from that ground state, whose runs its time leaves out, and so does one with relaxed_again_from, which then relaxes the crystal by its own method. Runs on elements and free atoms, which many crystals share, are mostly left out too. Machines differ, so like runs' times can differ severalfold. K-points are counted before symmetry."], "calculated": {"the local density approximation": [{"method": "LDA", "program": "our DFT code", "notes": ["Its PAW files were made for PBE, and in tests two programs' LDA formation energies typically differed by 0.01 eV per atom, and by 0.02 in oxides."], "values": {"formation energy": -0.903}, "volume_above_measured_percent": -5.4, "vCPU_hours": 0.36, "longest_run": "Our DFT code, LDA single point (22 atoms, 24 k-points, spin-polarised): 36 s on 4 vCPUs (Intel Xeon)"}], "GGAs": [{"method": "BLYP", "program": "our DFT code", "values": {"formation energy": -0.918}, "volume_above_measured_percent": 12.1, "vCPU_hours": 0.34, "longest_run": "Our DFT code, BLYP single point (22 atoms, 24 k-points, spin-polarised): 52 s on 4 vCPUs (Intel Xeon)"}, {"method": "PBE", "program": "VASP 6.6.1", "values": {"formation energy": -0.872}, "volume_above_measured_percent": 4.9}, {"method": "PBE", "program": "our DFT code", "values": {"formation energy": -0.876}, "volume_above_measured_percent": 5.0, "vCPU_hours": 0.36, "longest_run": "Our DFT code, PBE single point (22 atoms, 81 k-points): 52 s on 4 vCPUs (Intel Xeon)"}, {"method": "PBEsol", "program": "our DFT code", "values": {"formation energy": -0.882}, "volume_above_measured_percent": -1.0, "vCPU_hours": 0.3, "longest_run": "Our DFT code, PBEsol single point (22 atoms, 24 k-points, spin-polarised): 37 s on 4 vCPUs (Intel Xeon)"}, {"method": "PBEsol", "program": "VASP 6.6.1", "values": {"formation energy": -0.88}, "volume_above_measured_percent": -1.1}, {"method": "revPBE", "program": "our DFT code", "values": {"formation energy": -0.838}, "volume_above_measured_percent": 10.0, "vCPU_hours": 0.33, "longest_run": "Our DFT code, revPBE single point (22 atoms, 24 k-points, spin-polarised): 38 s on 4 vCPUs (Intel Xeon)"}, {"method": "RPBE", "program": "our DFT code", "values": {"formation energy": -0.838}, "volume_above_measured_percent": 11.3, "vCPU_hours": 0.37, "longest_run": "Our DFT code, RPBE single point (22 atoms, 75 k-points): 59 s on 4 vCPUs (Intel Xeon)"}], "GGAs with dispersion forces": [{"method": "BEEF-vdW", "program": "VASP 6.6.1", "values": {"formation energy": -0.903}, "volume_above_measured_percent": 5.2}, {"method": "optB86b-vdW", "program": "VASP 6.6.1", "values": {"formation energy": -0.916}, "volume_above_measured_percent": -0.1}, {"method": "optB88-vdW", "program": "VASP 6.6.1", "values": {"formation energy": -0.946}, "volume_above_measured_percent": 1.4}, {"method": "PBE+D3", "program": "our DFT code", "values": {"formation energy": -0.914}, "volume_above_measured_percent": -2.6, "vCPU_hours": 0.35, "longest_run": "Our DFT code, PBE+D3 single point (22 atoms, 24 k-points, spin-polarised): 52 s on 4 vCPUs (Intel Xeon)"}, {"method": "rev-vdW-DF2", "program": "VASP 6.6.1", "values": {"formation energy": -0.915}, "volume_above_measured_percent": 0.3}, {"method": "revPBE+D3", "program": "our DFT code", "values": {"formation energy": -0.935}, "volume_above_measured_percent": -5.6, "vCPU_hours": 0.41, "longest_run": "Our DFT code, revPBE+D3 single point (22 atoms, 24 k-points, spin-polarised): 53 s on 4 vCPUs (Intel Xeon)"}, {"method": "rVV10", "program": "VASP 6.6.1", "values": {"formation energy": -0.91}, "volume_above_measured_percent": 2.1}, {"method": "vdW-DF-cx", "program": "VASP 6.6.1", "values": {"formation energy": -0.901}, "volume_above_measured_percent": -0.8}, {"method": "vdW-DF2", "program": "VASP 6.6.1", "values": {"formation energy": -0.964}, "volume_above_measured_percent": 9.2}, {"method": "vdW-DF3-opt2", "program": "VASP 6.6.1", "values": {"formation energy": -0.915}, "volume_above_measured_percent": -0.7}], "meta-GGAs": [{"method": "LAK", "program": "VASP 6.6.1", "values": {"formation energy": -1.09}, "volume_above_measured_percent": 4.8}, {"method": "MS2", "program": "VASP 6.6.1", "values": {"formation energy": -0.938}, "volume_above_measured_percent": 1.2}, {"method": "r²SCAN", "program": "our DFT code", "values": {"formation energy": -1.041, "cohesive energy": 3.8}, "volume_above_measured_percent": 2.2, "vCPU_hours": 0.41, "longest_run": "Our DFT code, r²SCAN single point with band energies (22 atoms, 24 k-points, bands at 54 k-points): 19 s on 16 vCPUs (AMD EPYC)"}, {"method": "r²SCAN", "program": "VASP 6.6.1", "values": {"formation energy": -1.044, "cohesive energy": 3.79}, "volume_above_measured_percent": 2.2}, {"method": "r²SCAN", "program": "ABINIT 10.8.3", "values": {"formation energy": -1.045}, "volume_above_measured_percent": 2.3}, {"method": "r²SCAN+D3", "program": "our DFT code", "values": {"formation energy": -1.052}, "volume_above_measured_percent": -0.9, "vCPU_hours": 0.5, "longest_run": "Our DFT code, r²SCAN+D3 single point with band energies (22 atoms, 24 k-points, bands at 5 k-points): 34 s on 4 vCPUs (Intel Xeon)"}, {"method": "r²SCAN+D4", "program": "our DFT code", "values": {"formation energy": -1.047}, "volume_above_measured_percent": 0.1, "vCPU_hours": 0.46, "longest_run": "Our DFT code, r²SCAN+D4 single point with band energies (22 atoms, 24 k-points, bands at 5 k-points): 33 s on 4 vCPUs (Intel Xeon)"}, {"method": "r²SCAN+rVV10", "program": "our DFT code", "values": {"formation energy": -1.039, "cohesive energy": 3.93}, "volume_above_measured_percent": -0.3, "vCPU_hours": 0.24, "H100_GPU_hours": 0.0018, "longest_run": "Our DFT code, r²SCAN+rVV10 relaxation (22 atoms, 24 k-points, 6 steps): 16 s on 16 vCPUs (Intel Xeon)"}, {"method": "SCAN", "program": "VASP 6.6.1", "values": {"formation energy": -1.038}, "volume_above_measured_percent": 1.5}], "hybrid functionals": [{"method": "B3LYP", "program": "our DFT code", "values": {"formation energy": -1.03}, "volume_above_measured_percent": 8.3, "vCPU_hours": 1.1, "longest_run": "Our DFT code, B3LYP relaxation (22 atoms, 15 k-points, 8 steps): 79 s on 16 vCPUs (AMD EPYC)"}, {"method": "HSE06", "program": "our DFT code", "values": {"formation energy": -0.986}, "volume_above_measured_percent": 2.8, "vCPU_hours": 1.0, "longest_run": "Our DFT code, HSE06 relaxation (22 atoms, 15 k-points, 6 steps): 70 s on 16 vCPUs (AMD EPYC)"}, {"method": "HSE06", "program": "VASP 6.6.1", "values": {"formation energy": -0.983}, "volume_above_measured_percent": 2.8}, {"method": "HSE06+D3", "program": "our DFT code", "values": {"formation energy": -1.023}, "volume_above_measured_percent": -5.1, "vCPU_hours": 0.84, "H100_GPU_hours": 0.0008, "longest_run": "Our DFT code, HSE06+D3 relaxation (22 atoms, 15 k-points, 7 steps): 48 s on 16 vCPUs (AMD EPYC)"}, {"method": "HSEsol", "program": "our DFT code", "values": {"formation energy": -0.996}, "volume_above_measured_percent": -1.2, "vCPU_hours": 5.3, "longest_run": "Our DFT code, HSEsol relaxation (22 atoms, 15 k-points, 5 steps): 15 min on 16 vCPUs (AMD EPYC)"}, {"method": "PBE0", "program": "our DFT code", "values": {"formation energy": -1.0}, "volume_above_measured_percent": 2.5, "vCPU_hours": 0.83, "longest_run": "Our DFT code, PBE0 relaxation (22 atoms, 15 k-points, 6 steps): 50 s on 16 vCPUs (AMD EPYC)"}, {"method": "r²SCAN0", "program": "our DFT code", "values": {"formation energy": -1.106}, "volume_above_measured_percent": 1.3, "vCPU_hours": 0.94, "longest_run": "Our DFT code, r²SCAN0 relaxation (22 atoms, 15 k-points, 5 steps): 74 s on 16 vCPUs (AMD EPYC)"}, {"method": "r²SCANh", "program": "our DFT code", "values": {"formation energy": -1.068}, "volume_above_measured_percent": 1.8, "vCPU_hours": 0.75, "longest_run": "Our DFT code, r²SCANh relaxation (22 atoms, 15 k-points, 5 steps): 36 s on 16 vCPUs (AMD EPYC)"}]}, "without_a_value": [{"methods": ["AM05 in VASP"], "why": "It ran, and gave no value of this that we count. Its report says: Elemental S couldn't be calculated in AM05, so there is no formation energy."}, {"methods": ["revTPSS in VASP"], "why": "Our set-up doesn't run it."}, {"methods": ["r²SCAN-L in VASP"], "why": "Our set-up doesn't run it."}, {"methods": ["OFR2 in VASP"], "why": "Our set-up doesn't run it."}], "notes_on_the_results": {"notes_on_several_methods": [{"methods": ["PBE+D3", "revPBE+D3", "rVV10", "r²SCAN+D3", "r²SCAN+D4", "HSE06+D3"], "note": "Its formation energy is from bcc Li (space group Im-3m), fcc In (space group Fm-3m, not its usual form), Si (space group Fd-3m) and orthorhombic S₈ (space group Fddd)."}]}}